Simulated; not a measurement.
{"film": "amorphous Ga–Zn oxide (Ga:Zn = 1:5)", "defect": "one H in an oxygen vacancy", "method": "Plane-wave PAW DFT in VASP 6.6.1, with the potentials In_d, Ga_d_GW, Zn, O and H, at 450 eV, in a periodic amorphous cell of about 72 metal atoms, made self-consistent at the one k-point (¼, ¼, ¼). Each run begins with a rough one in PBEsol, which in a charged cell gives a BRMIX warning, as it starts from neutral atoms. Every run is a single point at a structure that r²SCAN relaxed in our DFT code, in a cell that a learned potential had quenched. A defect's structure is a minimum from a search about one site. It needn't be the lowest there, nor its charge the stable one. The cell has one defect for about 100 O, and a uniform background cancels any charge. Its O are matched to the perfect film's by the least movement, which also names any vacant site, and a distance from the defect is from the nearest of that site and its H. r²SCAN and LAK are meta-GGAs, and HSE06 is a screened hybrid. A hyperfine coupling, as ESR or ENDOR sees it, is between the cell's one unpaired electron and a nucleus, with the atoms at rest, scalar relativity and no spin–orbit coupling. It has an isotropic (Fermi contact) part and a dipolar one, and its principal values include both. The core's polarisation is included for O, and left out for the metals. The nuclear g-factors are 5.586 for ¹H, −0.758 for ¹⁷O, 1.231 for ¹¹⁵In, 1.344 for ⁶⁹Ga and 0.350 for ⁶⁷Zn, from PySCF's table. An atom's spin is that within its own sphere, so the atoms' spins add up to less than one, and H's small sphere holds only about 37% of a neutral H atom's. The spread is the share of the atoms over which the spin lies, by the participation ratio of their spins' sizes. The pattern's standard deviation is that in field of all the ESR lines together, resolved splittings included, from the couplings of all the cell's In, Ga and H, taken as those isotopes, over all directions, at a g of 2 and in a much greater field. It isn't one line's width, and where one nucleus gives most of it, ESR may see separate lines. In, Ga and Zn count as bonded to O within 2.65, 2.35 and 2.5 Å, and to H within 2.45, 2.2 and 2.25, and H to O within 1.3.", "film's_making": "The film is modelled by 7 cubic, periodic and stoichiometric cells of 150 atoms, with no surface and no hydrogen of their own. A learned potential cooled each from a melt, at 30 K/ps from 1,900 to 700 K, at no pressure. Most compositions were cooled more slowly, but those like this one then tend to crystallise. 1 more of this film's cells was dropped for beginning to crystallise. r²SCAN relaxed the cells to zero pressure, though a cube keeps a shear stress of about 1 GPa, and aged them: it put a vacancy (neutral, and +2) or a proton at each O, or a hydride beside each metal atom, relaxed, undid that and relaxed again, and kept any form that was over 0.04 eV lower with no O–O or metal–metal bond. A wider search can still find lower ones. A sputtered or ALD film isn't made so, and its structure may differ.", "known_errors": "Such a form is almost never the stable one, and many sites have none. Of about 2,100, 99% lay over the mean of the two neighbouring charges in HSE06, and a neutral H atom by 1.7 to 3.2 eV. In eight small radicals in r²SCAN, each element's largest principal values were on average within 3% of those of PySCF with all electrons. In another, whose spin lies in a p orbital of O, r²SCAN's isotropic part there was 50% too large, and HSE06's 4%. At a Zn with spin in its d shell, the core's term that is left out can exceed the isotropic coupling. In six defects' cells in r²SCAN, four k-points moved the largest isotropic coupling by at most 3%, though in three the gap closed, so a larger cell, which wasn't tried, might not hold the electron so. LAK's and HSE06's values are at r²SCAN's structure, and would differ at their own. No second code has repeated a film.", "lab_check": "Against the largest principal values at ten nuclei, of interstitial Zn in ZnSe, H in CaF₂, muonium in MgO and the radicals ZnH, GaO and InO, HSE06's median miss was 5%, with eight within 30%, which passes our bars of 15% and three quarters. r²SCAN's was 5%, and LAK's 6%. But the only Ga and In among them, in GaO and InO, were 46 and 68% too small in HSE06, 30 and 44% in r²SCAN, and 10 and 12% in LAK. We found no measured coupling of a vacancy, or in a film.", "series": "Hyperfine couplings: single H atoms in oxygen vacancies in amorphous Ga–Zn oxide (Ga:Zn = 1:5)", "cell": {"name": "cell 4, site 96", "atoms_with_no_defect": "Ga12 Zn60 O78", "side_Å": 12.46, "film's_density_g/cm³": 5.27}, "charge": "0", "hydrogen_is": "H on metal", "metals_about_the_vacant_site_in_the_perfect_film": "Ga2Zn", "about_this_form": ["A wider search in r²SCAN has since found a lower form at this site and charge."], "electrons": "one more than O²⁻, OH⁻, H⁻ and H₂ need", "spin's_spread": {"r²SCAN": 0.046, "LAK": 0.045, "HSE06": 0.042}, "atom_with_the_most_spin_in_its_sphere": {"r²SCAN": "Ga 2", "LAK": "Ga 2", "HSE06": "Ga 2"}, "nuclei,_which_are_any_H_and_the_atoms_with_the_most_spin_or_contact_density": [{"nucleus": "¹H of atom 149", "neighbours_(and_how_many_O_each_metal_has)": "Ga at 1.70 Å (3 O), Ga at 1.73 Å (3 O); nearest O at 2.65 and 2.68 Å", "spin_in_s,_p_and_d": {"r²SCAN": "0.006 0.000 0.000", "LAK": "0.006 0.000 0.000", "HSE06": "0.005 0.001 0.000"}, "isotropic_coupling_MHz": {"LAK": 23.8, "HSE06": 20.0}, "principal_values_MHz": {"r²SCAN": [20.1, 21.1, 28.7], "LAK": [20.5, 21.6, 29.3], "HSE06": [16.4, 17.4, 26.1]}}, {"nucleus": "⁶⁹Ga of atom 2", "neighbours": "O at 1.85, 1.85 and 1.89 Å; nearest metal Zn at 2.61 Å", "from_the_defect_Å": 2.51, "in_the_perfect_film": "O at 1.83, 1.84, 1.85 and 1.87 Å; nearest metal Zn at 2.66 Å", "moved_from_there_Å": 1.33, "spin_in_s,_p_and_d": {"r²SCAN": "0.091 0.107 0.006", "LAK": "0.099 0.114 0.004", "HSE06": "0.098 0.114 0.008"}, "isotropic_coupling_MHz": {"r²SCAN": 1747, "LAK": 1895, "HSE06": 1864}, "principal_values_MHz": {"r²SCAN": [1677, 1680, 1885], "LAK": [1818, 1821, 2046], "HSE06": [1788, 1792, 2011]}}, {"nucleus": "¹⁷O of atom 96", "neighbours_(and_how_many_O_each_metal_has)": "Zn at 1.98 Å (4 O), Zn at 2.04 Å (3 O), Zn at 2.06 Å (4 O), Zn at 2.09 Å (4 O)", "from_the_defect_Å": 3.1, "in_the_perfect_film": "Zn at 1.94 Å (4 O), Zn at 2.01 Å (4 O), Zn at 2.02 Å (4 O), Zn at 2.03 Å (4 O)", "moved_from_there_Å": 0.1, "spin_in_s,_p_and_d": {"r²SCAN": "0.011 0.134 0.000", "LAK": "0.011 0.135 0.000", "HSE06": "0.011 0.131 0.000"}, "isotropic_coupling_MHz": {"r²SCAN": -94, "LAK": -98, "HSE06": -93}, "principal_values_MHz": {"r²SCAN": [-68, -68, -145], "LAK": [-73, -75, -146], "HSE06": [-67, -67, -145]}}, {"nucleus": "⁶⁷Zn of atom 16", "neighbours": "O at 1.89, 1.97 and 2.04 Å; nearest metal Ga at 2.61 Å", "from_the_defect_Å": 2.54, "in_the_perfect_film": "O at 1.96, 1.96, 2.02 and 2.06 Å; nearest metal Zn at 3.00 Å", "moved_from_there_Å": 0.5, "spin_in_s,_p_and_d": {"r²SCAN": "0.023 0.025 0.037", "LAK": "0.023 0.027 0.033", "HSE06": "0.026 0.027 0.032"}, "isotropic_coupling_MHz": {"r²SCAN": 105, "LAK": 97, "HSE06": 112}, "principal_values_MHz": {"r²SCAN": [92, 106, 116], "LAK": [84, 97, 109], "HSE06": [100, 111, 125]}}, {"nucleus": "¹⁷O of atom 117", "neighbours_(and_how_many_O_each_metal_has)": "Ga at 1.82 Å (4 O), Ga at 1.89 Å (3 O), Zn at 2.22 Å (4 O), Zn at 2.35 Å (4 O)", "from_the_defect_Å": 3.77, "in_the_perfect_film": "Ga at 1.82 Å (4 O), Ga at 1.83 Å (4 O), Zn at 2.05 Å (4 O)", "moved_from_there_Å": 0.4, "spin_in_s,_p_and_d": {"r²SCAN": "0.002 0.061 0.000", "LAK": "0.003 0.064 0.000", "HSE06": "0.003 0.061 0.000"}, "isotropic_coupling_MHz": {"r²SCAN": -20.7, "HSE06": -19.9}, "principal_values_MHz": {"r²SCAN": [-8.1, -8.2, -45.8], "LAK": [-11.0, -11.3, -47.6], "HSE06": [-7.2, -7.4, -45.2]}}, {"nucleus": "⁶⁹Ga of atom 5", "neighbours": "O at 1.84, 1.84 and 1.85 Å; H at 1.73 Å; nearest metal Zn at 2.78 Å", "from_the_defect_Å": 1.73, "in_the_perfect_film": "O at 1.84, 1.86, 1.88 and 1.88 Å; nearest metal Zn at 2.95 Å", "moved_from_there_Å": 0.25, "spin_in_s,_p_and_d": {"r²SCAN": "0.002 0.004 0.000", "LAK": "0.002 0.003 0.000", "HSE06": "0.002 0.004 0.000"}, "isotropic_coupling_MHz": {"r²SCAN": 38.6, "LAK": 33.5, "HSE06": 35.6}, "principal_values_MHz": {"r²SCAN": [35.3, 36.0, 44.5], "LAK": [30.0, 31.0, 39.6], "HSE06": [32.4, 33.2, 41.3]}}, {"nucleus": "⁶⁹Ga of atom 8", "neighbours": "O at 1.82, 1.83, 1.88 and 1.91 Å; nearest metal Zn at 2.75 Å", "from_the_defect_Å": 4.31, "in_the_perfect_film": "O at 1.82, 1.82, 1.87 and 1.89 Å; nearest metal Zn at 2.85 Å", "moved_from_there_Å": 0.16, "spin_in_s,_p_and_d": {"r²SCAN": "-0.002 -0.003 0.000", "LAK": "-0.002 -0.003 0.000", "HSE06": "-0.002 -0.003 0.000"}, "isotropic_coupling_MHz": {"r²SCAN": -26.9, "LAK": -31.4, "HSE06": -29.4}, "principal_values_MHz": {"r²SCAN": [-26.7, -26.9, -27.2], "LAK": [-31.0, -31.5, -31.8], "HSE06": [-29.1, -29.4, -29.6]}}], "ESR_pattern's_standard_deviation_mT": {"whole": {"r²SCAN": 69.9, "LAK": 75.8, "HSE06": 74.6}, "without_the_nucleus_that_adds_most": {"r²SCAN": 2.0, "LAK": 1.9, "HSE06": 1.9}}, "run_times": ["r²SCAN single point with spin, and hyperfine couplings, in VASP (150 atoms): 1,262 s on 16 vCPUs (AMD EPYC).", "LAK single point with spin, and hyperfine couplings, in VASP (150 atoms): 1,602 s on 16 vCPUs (AMD EPYC).", "HSE06 single point with spin, and hyperfine couplings, in VASP (150 atoms): 3,207 s on 32 vCPUs (AMD EPYC)."]}